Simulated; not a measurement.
{"formula": "SrGa2O4", "space_group": "P2_1/c", "property": "vacancy", "of": {"defect": "Sr vacancy", "site": ["Sr", "4e", 0.2035, 0.1532, 0.1994], "charge": 0}, "method": {"name": "r²SCAN supercell, relaxed in a fixed cell", "program": "dft", "known_error": "In 25 pure metals the vacancy's energy was 0.3 eV from the measured one on average and up to 1.1 eV off, and five vacancies other than O's in compounds with a gap were 0.2 to 1.1 eV too low; no alloy or metallic compound was checked, and of magnetic compounds only two oxides, whose O vacancies were 0.3 and 0.9 eV too high."}, "notes": ["It is in a supercell of 112 atoms that repeats every 12.0 Å.", "In the compound the chemical potential of Sr is at most its element's, and wherever it is lower, the vacancy costs less by as much.", "Only the neutral defect was calculated, though in a crystal with a gap a charged one may cost less.", "An element's sites are numbered in the order in which the structure lists them.", "The remaining notes are on the crystal's structure and ground state.", "The gap in r²SCAN is typically 20 to 30% too narrow, by our tests."], "caution": "Some of these results are doubtful; see the notes after them.", "values": {"formation_energy_with_its_atom_put_in_its_element_eV": 10.07, "element_as": "fcc Sr (space group Fm-3m, ferromagnetic in r²SCAN, unlike the real metal; the moments lower that metal by about 8 meV per Sr atom)", "change_of_net_moment_muB": 0.0}, "structure": {"cell": {"a": 8.119, "b": 10.752, "c": 12.002, "beta": 131.05}, "sites": [["Sr", "4e", 0.2035, 0.1532, 0.1994], ["Sr", "4e", 0.2208, 0.6089, 0.2256], ["Ga", "4e", 0.1683, 0.1144, 0.905], ["Ga", "4e", 0.2585, 0.6142, 0.9296], ["Ga", "4e", 0.3486, 0.1371, 0.5677], ["Ga", "4e", 0.4025, 0.6348, 0.593], ["O", "4e", 0.0829, 0.5353, 0.7498], ["O", "4e", 0.1056, 0.2413, 0.4542], ["O", "4e", 0.1852, 0.7164, 0.4163], ["O", "4e", 0.2449, 0.5197, 0.0524], ["O", "4e", 0.3165, 0.0266, 0.0794], ["O", "4e", 0.3144, 0.1165, 0.8355], ["O", "4e", 0.4524, 0.135, 0.472], ["O", "4e", 0.4637, 0.7176, 0.7516]], "relaxed_in": "r²SCAN", "starting_structure": "a calculated one from the Materials Project"}, "ground_state": {"method": "r²SCAN", "program": "dft", "energy_above_hull_meV_per_atom": 0, "magnetic_order": "none"}, "notes_on_the_results": {"notes": ["Those differ slightly, which adds to the error of any difference between the runs, and can by itself fail a check.", "Of the sites that DFT relaxed, the cheapest is Sr1. With no atom moved, it would take 11.82 eV in a run without spin, and perhaps far less with spin. In the unrelaxed cell, electrons or holes crowd the bands, for which our own rough estimate has taken 0.14 eV off. Without such corrections, relaxing gains 1.89 eV.", "Relaxing moves the nearest atoms: 7 O by 0.02 to 0.34 Å outwards. That counts only the distance from the site, and the whole move is up to 1.31 Å. The distances that shorten by 0.4 Å or more, to under 3.6 Å, are 1 O–O from 2.94 to 1.49 Å, 1 O–Sr from 3.99 to 3.17 Å, 1 Ga–O from 3.72 to 2.75 Å, 1 Ga–O from 3.94 to 2.92 Å, 1 O–O from 3.26 to 2.68 Å and 1 O–O from 4.39 to 3.24 Å.", "The crystal's gap in r²SCAN is 3.42 eV, and the vacancy leaves no level deep in it, and no free electrons or holes. Its filled levels lie up to about 0.2 eV above the valence band.", "A learned potential (PET-OMat) gave DFT its first guesses, and found no other low minimum by pushing the atoms around this vacancy. Eight further starting structures for DFT had a new bond between two of the vacancy's anions. One of those gave the lowest form. Also relaxed: Sr1 from its first guess, 0.18 eV higher (its largest move is O's 0.45 Å and its shortest new contact is O–O at 2.33 Å); Sr2 from its first guess, 0.38 eV higher (its largest move is O's 0.64 Å and its shortest new contact is O–O at 2.40 Å); Sr1 from a starting structure with bonded anions, 1.10 eV higher (its largest move is O's 1.71 Å and its shortest new contact is O–O at 1.48 Å); Sr2 from a starting structure with bonded anions, 1.45 eV higher; Sr2 from a starting structure with bonded anions, 1.62 eV higher; Sr1 from a starting structure with bonded anions, 1.70 eV higher; Sr2 from a starting structure with bonded anions, 2.10 eV higher; Sr2 from a starting structure with bonded anions, 2.22 eV higher; Sr1 from a starting structure with bonded anions, 2.42 eV higher."]}, "run_times": {"this_property": ["The learned potential PET-OMat, relaxations of a supercell with a vacancy (111 atoms, 2 defect positions): 5.6 min on 16 vCPUs (AMD EPYC).", "r²SCAN relaxation in a fixed cell, 17 runs (4 k-points): from 42 s (112 atoms, 7 steps) to 4.0 min (111 atoms, spin-polarised, 15 steps) on 16 vCPUs (AMD EPYC), summing to 25 min.", "r²SCAN single point, 33 runs: from 15 s (56 atoms, 24 k-points) to 2.4 min (111 atoms, 4 k-points, spin-polarised) on 16 vCPUs (AMD EPYC), summing to 33 min.", "r²SCAN single point (56 atoms, 8 k-points): 25 s on 4 vCPUs (AMD EPYC).", "r²SCAN single point, 6 runs (111 atoms, 4 k-points, spin-polarised): 3.2 to 5.1 min each on 16 vCPUs, summing to 25 min.", "Together these used 24 vCPU-hours.", "Its runs, timed or not, include those on the perfect crystal, but not any shared ones behind its element's energy."]}}